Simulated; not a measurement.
{"formula": "K3Zn2F7", "space_group": "I4/mmm", "property": "point defect", "of": {"defect": "Zn on K's site", "site": ["K", "4e", 0, 0, 0.1844]}, "method": {"name": "HSE06 supercell at one k-point, with the atoms held where r²SCAN left them after a search in PBEsol, and corrected for its size", "program": "VASP 6.6.1, with our DFT code for the band gap and the permittivities, and pydefect 0.10.1 for the correction"}, "notes": ["Charges from +1 to −1 were calculated, in a supercell of 108 atoms whose images lie 12.1 Å apart. There, at one mean-value k-point, away from Γ, VASP relaxed twelve defect structures with PBEsol, and then, with r²SCAN, the best at each charge that the defect held. A relaxation stops, often at its first step in the second functional, once it is predicted to gain under 4 meV more in the first or 8 meV in the second, and that gain is counted. One that runs out of steps may have up to 50 meV left. The size correction (after Kumagai and Oba) uses a static permittivity of 5.9 to 8.2 by axis. Of two sites it is on the one that is lowest at a charge of +1, by 0.76 eV in PBEsol. Its other charges were started only there, and on another site its levels may differ.", "Only the nearest neighbours are listed, so longer bonds may be left out.", "The remaining notes are on the crystal's structure and ground state.", "The gap of a halide in r²SCAN is typically 25 to 35% too narrow, by our tests."], "caution": "Some of these results are doubtful; see the notes after them.", "structure": {"cell": {"a": 4.05, "c": 21.085}, "sites": [["K", "2a", 0, 0, 0], ["K", "4e", 0, 0, 0.1844], ["Zn", "4e", 0, 0, 0.4035], ["F", "2b", 0, 0, 0.5], ["F", "4e", 0, 0, 0.3083], ["F", "8g", 0, 0.5, 0.0949]], "relaxed_in": "r²SCAN", "starting_structure": "a measured one from the Crystallography Open Database"}, "values": {"host_band_gap_eV": 6.63, "stable_charges": [1, -1], "transition_levels": [{"charges": "+1/-1", "above_valence_band_eV": 4.65, "below_conduction_band_eV": 1.98}]}, "ground_state": {"method": "r²SCAN", "program": "our DFT code", "energy_above_hull_meV_per_atom": 0, "magnetic_order": "none"}, "notes_on_the_results": {"notes": ["VASP then ran HSE06 on three of the defect's structures and on the perfect cell, with the atoms held. Those are the states that were stable in r²SCAN or might become so, and the hybrid hasn't tested any other charge. The valence-band top is the perfect cell's highest level, moved by r²SCAN's step from its k-point to the true top, and the gap of 6.6 eV is HSE06's by our DFT code.", "As the Fermi level rises through the gap, the defect's charge goes from +1 to −1. (+1/−1) lies 4.65 eV above the valence-band top and 1.98 eV below the conduction-band bottom. It takes more than one electron at once (negative U), and there the charge 0 lies 0.30 eV higher.", "Counting from the valence-band top, the study from r²SCAN's energies, in the same gap, has (+1/−1) at 4.60 eV.", "At a charge of +1, it has 5 F at 2.03 to 2.07 Å, where K had 9 F at 2.61 to 2.87 Å (of which 4 F are now 3.22 Å away), and lies 0.4 Å off the site, and 4 F atoms have moved 0.8 Å towards the defect's site. At a charge of −1, it has 9 F at 2.57 to 3.11 Å, where K had 9 F at 2.61 to 2.87 Å.", "HSE06 often makes so wide a gap too narrow, by a few tenths of an eV or, in the widest, by over 2 eV, so levels may lie further from one edge or both than is given, and one just inside the true gap may be missed."], "on_the_method": {"known_error": "This sort of defect wasn't checked systematically, but donors' levels deeper than 0.1 eV were 0.3 eV from measured ones on average, and anion vacancies' 0.5 eV."}}, "run_times": {"this_property": ["Our DFT code, r²SCAN single point (12 atoms, 64 k-points): 5 s on 4 vCPUs (Intel Xeon 6975P-C).", "Our DFT code, HSE06 single point with band energies (12 atoms, 49 k-points, bands at 2 k-points): 28 s on 16 vCPUs (AMD EPYC).", "Our DFT code, r²SCAN single point with band energies (12 atoms, 147 k-points, bands at 4 k-points): 5 s on 4 vCPUs (Intel Xeon 6975P-C).", "Our DFT code, r²SCAN DFPT Γ-point phonons, permittivity and Born charges with their ground state (12 atoms, 64 k-points, further k-points of its own for the field's response): 53 s on 4 vCPUs (Intel Xeon 6975P-C).", "pydefect, finite-size charge corrections, 13 runs: 2 to 4 s each on 4 vCPUs, summing to 37 s.", "Its runs, timed or not, include those on the perfect crystal, and the semilocal search for the defect's structures."]}}